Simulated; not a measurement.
{"formula": "Sr3ScAs3", "space_group": "Pnma", "property": "electric field gradients and quadrupole couplings", "method": {"name": "r²SCAN+rVV10", "program": "dft", "known_error": "In our tests on 74 crystals, 83 quadrupole couplings of various elements lay typically 10% from the measured ones, and within 25% four times in five, though small ones can be far off."}, "notes": ["The gradients are for atoms at rest. Vzz is the tensor's principal value of largest size. A coupling is the size of eQVzz/h, for the isotope's tabulated quadrupole moment Q (Stone, IAEA, INDC(NDS)-0833, 2021). A site's number counts its element's sites in the structure's order.", "The remaining notes are on the crystal's structure and ground state.", "The gap in r²SCAN+rVV10 is typically 20 to 30% too narrow, by our tests."], "caution": "Some of these results are doubtful; see the notes after them.", "values": {"sites": {"Sr1": {"Vzz_1e21_V_per_m2": 3.53, "asymmetry": 0.01, "isotope": "87Sr", "quadrupole_coupling_size_MHz": 26.0, "highest_NQR_line_MHz": 4.34}, "Sr2": {"Vzz_1e21_V_per_m2": 4.75, "asymmetry": 0.68, "isotope": "87Sr", "quadrupole_coupling_size_MHz": 35.0, "highest_NQR_line_MHz": 5.61}, "Sr3": {"Vzz_1e21_V_per_m2": 3.15, "asymmetry": 0.08, "isotope": "87Sr", "quadrupole_coupling_size_MHz": 23.2, "highest_NQR_line_MHz": 3.87}, "Sc": {"Vzz_1e21_V_per_m2": -0.88, "asymmetry": 0.93, "isotope": "45Sc", "quadrupole_coupling_size_MHz": 4.66, "highest_NQR_line_MHz": 0.906}, "As1": {"Vzz_1e21_V_per_m2": 4.57, "asymmetry": 0.7, "Vzz_axis": "at 67° to its shortest bond (to Sc)", "isotope": "75As", "quadrupole_coupling_size_MHz": 34.4, "highest_NQR_line_MHz": 18.5}, "As2": {"Vzz_1e21_V_per_m2": 3.74, "asymmetry": 0.98, "isotope": "75As", "quadrupole_coupling_size_MHz": 28.1, "highest_NQR_line_MHz": 16.2}, "As3": {"Vzz_1e21_V_per_m2": -3.24, "asymmetry": 0.75, "Vzz_axis": "towards a neighbouring Sc", "isotope": "75As", "quadrupole_coupling_size_MHz": 24.4, "highest_NQR_line_MHz": 13.3}}}, "structure": {"cell": {"a": 12.827, "b": 4.489, "c": 14.332}, "sites": [["Sr", "4c", 0.0724, 0.25, 0.1], ["Sr", "4c", 0.2698, 0.25, 0.2905], ["Sr", "4c", 0.3496, 0.25, -0.0012], ["Sc", "4c", 0.0502, 0.25, 0.7033], ["As", "4c", 0.0408, 0.25, 0.3555], ["As", "4c", 0.0993, 0.25, 0.8828], ["As", "4c", 0.24, 0.25, 0.6301]], "relaxed_in": "r²SCAN+rVV10", "starting_structure": "a guess, made by putting other elements into another crystal's structure, and relaxing or resizing it with learned potentials"}, "ground_state": {"method": "r²SCAN+rVV10", "program": "dft", "energy_above_hull_meV_per_atom": 0, "magnetic_order": "none"}, "notes_on_the_results": {"notes": ["By Löwdin's projections, As1's p orbital along the axis of Vzz holds 1.38 electrons, and the two across it 1.40 each on average; As2's p orbital along the axis of Vzz holds 1.37 electrons, and the two across it 1.38 each on average; As3's p orbital along the axis of Vzz holds 1.37 electrons, and the two across it 1.36 each on average. These counts move charge from anions to cations, so they compare only between sites with like neighbours, and to about 0.03 electron. In our tests an imbalance of under 0.2 electron followed the gradient poorly.", "Where the asymmetry is near 1, Vzz's sign and axis say little."]}, "run_times": {"this_property": ["r²SCAN+rVV10 single point with electric field gradients (28 atoms, 60 k-points): 27 s on 16 vCPUs (AMD EPYC).", "r²SCAN+rVV10 single point (28 atoms, 60 k-points): 39 s on 16 vCPUs (AMD EPYC).", "Together these used 18 vCPU-minutes."]}}